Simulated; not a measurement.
{"formula": "Ba2CuZn3Ge4", "space_group": "P-4m2", "property": "orbital make-up of the electronic states", "method": {"name": "r²SCAN, with Löwdin's projections of the states", "program": "our DFT code", "known_error": "In our tests on 61 crystals, our DFT code and VASP agreed within 0.05 eV on a centre and 1 point on a share nine times in ten, but another choice of orbitals often changes a share by 10 to 60% of itself, and typically moves a centre by 0.1 eV, or by 0.3 for an early metal's d and 0.7 for a metal's p."}, "notes": ["Our DFT code projects the states on free atoms' orbitals, made orthogonal by Löwdin's method, and our own script averages over energy, so counts and shares are approximate.", "A shell's centre is the mean energy of the middle 80% of its filled states, over all its element's atoms, and its marks are the means around their 10% and 90% points. Its count includes its share of the bonds, so a formally empty shell has one too.", "In our tests against measurement (in arXiv:1505.05245 and arXiv:2007.11150), r²SCAN put the d states of Zn and Cd 1.6 to 3.2 eV too high.", "Energies are from the Fermi level, and states are counted down to −12 eV, or −17 for Ba 5p, Zn 3d, Ge 4s and Ge 4p. A shell may have gaps between its marks, so its centre is a mean and needn't be a level. Weight in a distant band can pull a mark far out, and the centre too.", "Densities of states are of both spins, and are converged to about 5%, except beside narrow peaks and in dips. Those at the Fermi level are averaged over about 0.1 eV, so beside a steep edge they take in its tail.", "The rest of the states lies in shells that aren't named, such as most elements' outer s, or in no orbital, as between the atoms. Most metals' empty p shells aren't projected on, so their neighbours' counts and shares take in part of that weight.", "The empty d shell of Ba is projected on for the shares, and not for the counts.", "The d shell of Ba is wide enough to take in part of the neighbours' states, so its weight at the Fermi level can be too high.", "These states are calculated without spin–orbit coupling, which would split Ba 5p."], "values": {"filled_shells": {"Ba 5p": {"electrons_per_atom": 6.0, "centre_eV": -13.33, "lower_mark_eV": -13.6, "upper_mark_eV": -12.0}, "Cu 3d": {"electrons_per_atom": 9.8, "centre_eV": -2.82, "lower_mark_eV": -3.4, "upper_mark_eV": -1.9}, "Zn 3d": {"electrons_per_atom": 10.0, "centre_eV": -7.47, "lower_mark_eV": -7.8, "upper_mark_eV": -7.1}, "Ge 4s": {"electrons_per_atom": 1.7, "centre_eV": -8.23, "lower_mark_eV": -10.3, "upper_mark_eV": -3.4}, "Ge 4p": {"electrons_per_atom": 3.7, "centre_eV": -2.48, "lower_mark_eV": -6.6, "upper_mark_eV": -0.6}}, "states_at_the_fermi_level_per_eV_per_atom": 0.3, "mean_states_per_eV_per_atom_in_ranges_from_the_fermi_level": {"−1.5 to 0 eV": 0.47, "−0.3 to 0 eV": 0.3, "0 to 0.3 eV": 0.29, "0 to 1.5 eV": 0.2}, "shares_at_the_fermi_level_percent": {"Ge 4p": 62, "Ba 5d": 17, "Cu 3d": 6, "Ge 4s": 4, "Zn 3d": 1, "the rest": 10}, "states_at_the_fermi_level_per_eV_per_atom_of_its_element": {"Ba 5d": 0.25, "Cu 3d": 0.19, "Zn 3d": 0.013, "Ge 4s": 0.029, "Ge 4p": 0.46}}, "structure": {"cell": {"a": 4.47, "c": 10.601}, "sites": [["Ba", "2g", 0, 0.5, 0.2453], ["Cu", "1a", 0, 0, 0], ["Zn", "1b", 0.5, 0.5, 0], ["Zn", "2g", 0, 0.5, 0.6317], ["Ge", "1c", 0.5, 0.5, 0.5], ["Ge", "1d", 0, 0, 0.5], ["Ge", "2g", 0, 0.5, 0.8774]], "relaxed_in": "r²SCAN", "starting_structure": "a calculated one from the Alexandria database"}, "ground_state": {"method": "r²SCAN", "program": "our DFT code", "energy_above_hull_meV_per_atom": 45, "magnetic_order": "none"}, "notes_on_the_results": {"notes": ["Within 1.5 eV of the Fermi level the density of states, per eV and atom and averaged over about 0.1 eV, is highest (0.60) at −0.85 eV. Within 1.5 eV of the Fermi level it is lowest (0.096) at +1.20 eV."]}, "run_times": {"this_property": ["Our DFT code, r²SCAN single point with density of states, 2 runs (10 atoms, 256 k-points, 1,575-point k-mesh for the density of states): 33 to 38 s each on 16 vCPUs (AMD EPYC).", "Of these, the runs added for the analysis of the shells (methods run: r²SCAN) used 8.8 vCPU-minutes.", "Of these, the runs added for the analysis of the Fermi level (methods run: r²SCAN) used 10 vCPU-minutes.", "A calculation may also rest on runs that weren't added for it."]}}